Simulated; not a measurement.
{"formula": "SnS", "space_group": "P2_12_12_1", "property": "surface energy and band edges", "of": {"face": "(1 0 0)", "termination": "Sn, with Sn at 0.29 Å and S at 0.59 Å beneath it as cut"}, "method": {"name": "r²SCAN+rVV10 on a slab, with HSE06 for the band edges that are marked so", "program": "dft", "known_error": "In our tests on ten faces, ionisation energies were on average 0.4 eV off in HSE06 and 0.8 in r²SCAN, and up to 1.1 and 1.7 too low (MgO), and seven faces' affinities 0.3 and 0.4 eV off on average, and up to 0.9 and 1.2; the surface energy is untested."}, "notes": ["The cut isn't flat, but goes round some atoms.", "The cut breaks 5.9 Sn–S (2.64 to 2.65 Å) bonds per nm², besides 5.9 Sn–S (3.33 to 3.43 Å) contacts, for the two new faces together.", "The slab is bare and stoichiometric. A learned potential (PET-OMat) chose its cut and starting positions, from which r²SCAN+rVV10 relaxed it, with its middle held. A reconstruction may have been missed.", "The values leave out spin–orbit coupling.", "The remaining notes are on the crystal's structure and ground state.", "The gap in r²SCAN+rVV10 is typically 20 to 30% too narrow, by our tests."], "caution": "Some of these results are doubtful; see the notes after them.", "values": {"surface_energy_J_per_m2": 0.37, "ionisation_energy_eV": 5.26, "electron_affinity_eV": 3.77, "ionisation_energy_hse06_eV": 5.39, "electron_affinity_hse06_eV": 3.62, "gap_at_face_eV": 1.49, "tensile_surface_stress_averaged_over_directions_N_per_m": 0.0, "outer_atoms_move_out_from_slab_middle_A": {"Sn": -0.21}}, "measured": ["Measured on SnS (orthorhombic (GeS-type, Pnma)): electron affinity 3.78 eV ((100) face, photoemission plus optical absorption).", "Measured on SnS (orthorhombic (GeS-type, Pnma)): ionisation energy 4.87 eV ((100) face, XPS secondary cut-off)."], "structure": {"cell": {"a": 5.95, "b": 6.033, "c": 11.292}, "sites": [["Sn", "4a", 0.2139, 0.0031, 0.0282], ["Sn", "4a", 0.2376, 0.4336, 0.7246], ["S", "4a", 0.146, 0.405, 0.9539], ["S", "4a", 0.163, 0.1452, 0.2512]], "relaxed_in": "r²SCAN+rVV10", "starting_structure": "a calculated one from the Alexandria database", "slab": {"atoms": 48, "thickness_A": 17.8, "surface_cell": {"a": 6.03, "b": 11.29, "gamma": 90.0}}}, "ground_state": {"method": "r²SCAN+rVV10", "program": "dft", "energy_above_hull_meV_per_atom": 24, "magnetic_order": "none"}, "notes_on_the_results": {"notes": ["Relaxing forms new Sn–S bonds of 2.62 Å in place of severed ones.", "Another cut of this face, which the learned potential puts about as low or lower, wasn't calculated to the end or failed a check.", "The remaining notes are on the crystal's structure and ground state.", "The crystal lies 24 meV per atom above another structure of this formula, a measured one (COD 8104281) in space group Pnma."]}, "run_times": {"this_property": ["The learned potential PET-OMat, first guess at the structure, which DFT may not use (16 atoms): 12 s on 4 vCPUs (Intel Xeon).", "The learned potential PET-OMat, screening and relaxations of candidate slabs, 3 runs (at most 128 atoms): from 73 s (1 face) to 8.7 min (12 faces) on 16 vCPUs (AMD EPYC), summing to 11 min.", "r²SCAN+rVV10 relaxation in a fixed cell, 7 runs (cell with vacuum): from 16 s (16 atoms, 9 k-points, 6 steps) to 2.3 min (48 atoms, 6 k-points, 5 steps) on 16 vCPUs (Intel Xeon), summing to 7.2 min.", "r²SCAN+rVV10 single point, 9 runs (cell with vacuum): from 13 s (16 atoms, 16 k-points) to 38 s (48 atoms, 8 k-points) on 16 vCPUs (Intel Xeon), summing to 4.3 min.", "r²SCAN+rVV10 single point, 5 runs: from 18 s (16 atoms, 6 k-points, cell with vacuum) to 43 s (32 atoms, 4 k-points, cell with vacuum) on 4 vCPUs (Intel Xeon), summing to 2.0 min.", "r²SCAN+rVV10 single point with band energies, 3 runs (cell with vacuum): from 83 s (32 atoms, 16 k-points, bands at 29 k-points) to 2.9 min (48 atoms, 8 k-points, bands at 14 k-points) on 16 vCPUs (Intel Xeon), summing to 5.8 min.", "r²SCAN+rVV10 single point with band energies, 2 runs (16 atoms, bands at 1 k-point): 15 s (18 k-points) and 25 s (75 k-points) on 4 vCPUs (Intel Xeon).", "HSE06 single point with band energies (16 atoms, 75 k-points, bands at 6 k-points): 40 s on 32 vCPUs (Intel Xeon).", "HSE06 single point, 3 runs (cell with vacuum): from 34 s (16 atoms, 6 k-points) to 2.1 min (32 atoms, 6 k-points) on 16 vCPUs (Intel Xeon), summing to 3.5 min.", "Together these used 9.1 vCPU-hours.", "These runs were for 4 cuts of its faces together."]}}